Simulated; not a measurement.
{"formula": "SrAgSF", "space_group": "P4/nmm", "property": "quasiparticle band gap", "method": {"name": "G₀W₀ from r²SCAN with the DFT code's correction for the incomplete basis, without phonons or spin–orbit coupling, but for the values that name the coupling", "program": "The DFT code, with the basis correction from", "known_error": "In our tests on 29 compounds of Ag, G₀W₀ from r²SCAN with the basis correction and the self-energy's diagonal alone missed 16 measured band gaps by 0.2 eV on average (by 7% in the median) and by 0.4 at worst, and was too wide in 4 and too narrow in 12. It lay from 0.27 eV below to 0.70 eV above the 13 measured optical gaps, which excitons can lower, and differed from them by 9% in the median. Spin–orbit coupling was included in those tests."}, "notes": ["For the gap with spin–orbit coupling, each band edge is moved as the coupling moves it in r²SCAN.", "Excitons absorb light below this gap: by some tens of meV in a covalent semiconductor, by up to several tenths of an eV in an oxide, and by 1 to 4 eV where molecular ions or separate groups, such as NO₂⁻ or VO₄³⁻, hold them."], "caution": "Some of these results are doubtful; see the notes after them.", "structure": {"origin_choice": 2, "cell": {"a": 4.066, "c": 9.117}, "sites": [["Ag", "2a", 0.75, 0.25, 0], ["Sr", "2c", 0.25, 0.25, 0.345], ["S", "2c", 0.25, 0.25, 0.8067], ["F", "2b", 0.75, 0.25, 0.5]], "relaxed_in": "r²SCAN", "starting_structure": "a calculated one from the Materials Project"}, "values": {"band_gap_eV": 2.82, "gap_type": "direct, or nearly so", "valence_top_at": "Γ", "conduction_bottom_at": "Γ", "least_direct_gap_eV": 2.82, "numerical_error_eV": 0.25, "quasiparticle_weight_at_valence_top": 0.77, "quasiparticle_weight_at_conduction_bottom": 0.81, "gap_between_the_same_states_in_r²SCAN_eV": 1.7, "gap_between_the_same_states_with_bare_exchange_eV": 8.6, "band_gap_with_spin_orbit_eV": 2.8, "least_direct_gap_with_spin_orbit_eV": 2.8}, "ground_state": {"method": "r²SCAN", "program": "dft", "energy_above_hull_meV_per_atom": 0, "band_gap_eV": 1.7, "magnetic_order": "none"}, "notes_on_the_results": {"notes": ["Other k-points, in another valley or along a flat band, lie so near an edge in energy that whether the gap is direct is too close to tell. Taken at face value, the valence band is 0.02 eV lower at Z than at Γ.", "On 50 k-points, with the screening and the empty bands cut off at 100 eV, G₀W₀'s gap is an unconverged 2.46 eV between the final edge states. Extrapolating the mesh, from 16 and 50 points, changes that by +0.02 eV. The DFT code's own correction for the incomplete basis, taken from two further runs on that finer mesh, one without it and one with it and with the program's own choice of bands and screening cutoff, changes it by +0.34 eV. The numerical error is about ±0.25 eV, mostly from the basis. The basis's share of that error isn't measured for this crystal, but is taken as 40% of the correction, and at least 0.25 eV.", "The compact d levels of Ag converge very slowly with the basis in GW, so where they form a band edge, the gap rests on the DFT code's correction for that basis, and may be off by a few tenths of an eV.", "Spin–orbit coupling changes r²SCAN's gap by under 0.02 eV.", "As is usual, this G₀W₀ takes only the self-energy's diagonal, and linearises the quasiparticle equation. The weights Z are from the runs without the basis correction.", "The DFT code gives the quasiparticle levels and their correction for the basis, and our own scripts extrapolate them in k-points and interpolate them onto a denser mesh of k-points."]}, "run_times": {"this_property": ["G₀W₀@r²SCAN quasiparticle energies with their ground state, 2 runs (8 atoms, 384 bands, 100 eV screening cutoff): 11 s (16 k-points) and 23 s (50 k-points) on 4 vCPUs (AMD EPYC).", "r²SCAN single point with band energies (8 atoms, 64 k-points, bands at 12 k-points): 7 s on 4 vCPUs (AMD EPYC).", "G₀W₀@r²SCAN quasiparticle energies without the basis correction, with their ground state (8 atoms, 50 k-points, 384 bands, 100 eV screening cutoff): 31 s on 4 vCPUs (Intel Xeon).", "G₀W₀@r²SCAN quasiparticle energies with the basis correction, with their ground state (8 atoms, 50 k-points, 244 bands, 100 eV screening cutoff): 32 s on 4 vCPUs (Intel Xeon).", "r²SCAN+SOC single point with band energies (8 atoms, 64 k-points, with a search for the band edges over many further k-points): 8 s on 16 vCPUs (AMD EPYC).", "Together these used 9.1 vCPU-minutes."]}}